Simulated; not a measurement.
{"formula": "K3Tl2US6", "space_group": "P-1", "property": "Bader charges", "method": {"name": "r²SCAN+rVV10, with Bader's analysis of the density", "program": "our DFT code", "known_error": "In our tests on over 100 crystals, our DFT code's and VASP's mean charges of an element differed by 0.01 e in the median, and by about 0.3 e at most, in perchlorates, where our DFT code's match a calculation with all the electrons."}, "notes": ["Sites are numbered by element in the order of the structure's list, and are given only where an element's atoms differ by 0.05 e or more.", "A Bader charge is not an oxidation state: in a salt it's usually smaller, and in an alloy it also counts how the atoms share the space.", "Our own script averages the atoms' charges, and gives any maximum of the density on a bond between two like atoms of a non-metal or metalloid to those atoms.", "The values leave out spin–orbit coupling.", "The remaining notes are on the crystal's structure and ground state.", "A partly filled 5f shell has several states in r²SCAN, and a calculation can end in one that is up to 0.1 eV per atom above the lowest, with another gap and another ranking of the magnetic orders. An order of the 5f electrons can distort a crystal far more here than it really does: in our tests it strained a cubic one by 3.5%.", "The ground state's moments on uranium are the spins alone, without the orbital moments that spin–orbit coupling brings. The real moments on uranium, and their order, may be quite different, or they may vanish.", "r²SCAN puts the filled 5f levels of uranium too high and the empty ones too low, so the real gap may be much wider than r²SCAN's.", "r²SCAN+rVV10 can choose the wrong magnetic order, or give one to a crystal that really has none."], "caution": "The crystal's structure or ground state is in some doubt; see the notes after the results.", "values": {"mean_charges_e": {"K": 0.81, "Tl": 0.72, "U": 2.19, "S": -1.01}, "charges_of_unlike_sites_e": {"Tl1": 0.6, "Tl2": 0.84, "S1": -1.03, "S2": -0.99, "S3": -1.0, "S4": -1.04, "S5": -1.0, "S6": -1.0}, "mean_basin_volumes_Å3": {"K": 21.3, "Tl": 26.7, "U": 17.9, "S": 31.7}}, "structure": {"cell": {"a": 7.243, "b": 7.46, "c": 12.74, "alpha": 73.49, "beta": 89.88, "gamma": 81.18}, "sites": [["K", "1a", 0, 0, 0], ["K", "1f", 0.5, 0, 0.5], ["K", "2i", 0.0119, 0.9926, 0.6546], ["K", "2i", 0.4706, 0.9873, 0.8355], ["Tl", "2i", 0.2438, 0.4969, 0.9219], ["Tl", "2i", 0.2519, 0.4928, 0.5858], ["U", "2i", 0.255, 0.5106, 0.2583], ["S", "2i", 0.0773, 0.2853, 0.7739], ["S", "2i", 0.1341, 0.3014, 0.4432], ["S", "2i", 0.1572, 0.2896, 0.1588], ["S", "2i", 0.3601, 0.7192, 0.0804], ["S", "2i", 0.3719, 0.7166, 0.3729], ["S", "2i", 0.411, 0.6964, 0.7036]], "relaxed_in": "r²SCAN+rVV10", "starting_structure": "a calculated one from the Alexandria database"}, "ground_state": {"method": "r²SCAN+rVV10", "program": "our DFT code", "energy_above_hull_meV_per_atom": 50, "magnetic_order": "antiferromagnetic", "kind_of_order_is_decided_in_this_method": false}, "notes_on_the_results": {"notes": ["The remaining notes are on the crystal's structure and ground state.", "The crystal's relaxation began in space group C2/m with 12 atoms in the primitive cell, and didn't keep that symmetry.", "Against the structure on which the magnetic orders were first compared, the lowest one's relaxation shifts atoms by up to 0.26 Å.", "The ground state's band edges weren't searched for again with spin–orbit coupling, so its gap with that may be too wide."]}, "run_times": {"this_property": ["Our DFT code, r²SCAN+rVV10 single point with Bader charges (48 atoms, 96 k-points, spin-polarised): 21 min on 16 vCPUs (Intel Xeon)."]}}